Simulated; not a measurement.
{"series": "A free film of a compound in the phase tetragonal (P4₂/nmc) with (100) faces, 8 layers of cations thick, at its crystal's own lattice, with 1 × (H2O taken up) on each face of the cell", "what_changes": "the compound", "about": "These values are gathered from the members' own records, and the series may have further members that aren't given here. A pair of members is compared in the methods that have both. The methods disagree on it if two put it in opposite orders, each by more than any stated margin, and it's otherwise too close to tell if one is within that margin. Signs are counted likewise. A percentage is null where the mean size is within the margin. Agreement between methods doesn't show that they're right.", "quantities": [{"quantity": "the mean surface energy of its two faces, against free H2O at 0 K, in J/m²", "methods_and_checks": ["Single points, in VASP unless another code is named, on r²SCAN+rVV10 structures that the learned potential PET-MAD searched, at 0 K with static nuclei. One-shot HSE06 is HSE06's energy and levels on r²SCAN+rVV10's orbitals, without self-consistency. r²SCAN+rVV10's adsorption energies of water, with no vibrations, against 10 heats measured on oxides' powders: 39% off on average (our mark is 25%), and 10 are too large in size; the changes between them are 59% off (mark 50%), and 26 of 33 go the right way. This missed our marks. r²SCAN+rVV10's adsorption energies of water and ammonia, with no vibrations, against 6 from thermal desorption off single faces of TiO2 and MgO: 24% off on average (our mark is 25%), and 5 are too large in size; the changes between them are 40% off (mark 50%), and 6 of 6 go the right way. This met our marks. r²SCAN+rVV10's surface energies with water, against 7 measured on powders: 62% off on average (our mark is 25%), and 0 are too large in size; the changes between them are 92% off (mark 50%), and 13 of 17 go the right way. This missed our marks. A search with twice the effort, from another seed, found a lower form, by over 0.02 J/m², in 3 of 34 films with an ending or moved ions that keep their phase. The largest gain was 0.09 J/m², or 8% of their mean surface energy. The records give the forms so found, but a film with no such start may have missed as much."], "members": [{"member": "HfO2", "note": "A film that we count as having left this phase is 0.09 J/m² lower in r²SCAN+rVV10.", "r²SCAN+rVV10": 0.942, "r²SCAN": 0.726, "PBEsol": 0.662, "LDA": 0.768, "one-shot HSE06": 0.632}, {"member": "ZrO2", "note": "A film that we count as having left this phase is 0.04 J/m² lower in r²SCAN+rVV10.", "r²SCAN+rVV10": 0.941, "r²SCAN": 0.753, "PBEsol": 0.681, "LDA": 0.763, "one-shot HSE06": 0.678}, {"member": "Hf0.5Zr0.5O2", "note": "A film that we count as having left this phase is 0.05 J/m² lower in r²SCAN+rVV10. The bare film that its change counts from is only metastable, 0.30 J/m² over one that has left the phase, in r²SCAN+rVV10.", "r²SCAN+rVV10": 0.903, "r²SCAN": 0.708, "PBEsol": 0.648, "LDA": 0.72, "one-shot HSE06": 0.638}], "agreement": {"margin": 0.02, "all methods": {"on_each_member's_sign": {"agree": 3, "disagree": 0}, "on_each_pair's_order": {"agree": 1, "disagree": 0, "too_close_to_tell": 2}}, "r²SCAN against r²SCAN+rVV10": {"on_each_member's_sign": {"agree": 3, "disagree": 0}, "on_each_pair's_order": {"agree": 1, "disagree": 0, "too_close_to_tell": 2}, "mean_difference": -0.2, "mean_absolute_difference_as_percent_of_the_mean_size": 21.5, "mean_absolute_difference_in_changes_between_members_as_percent_of_their_mean_size": 71.8}, "PBEsol against r²SCAN+rVV10": {"on_each_member's_sign": {"agree": 3, "disagree": 0}, "on_each_pair's_order": {"agree": 1, "disagree": 0, "too_close_to_tell": 2}, "mean_difference": -0.265, "mean_absolute_difference_as_percent_of_the_mean_size": 28.5, "mean_absolute_difference_in_changes_between_members_as_percent_of_their_mean_size": 64.1}, "LDA against r²SCAN+rVV10": {"on_each_member's_sign": {"agree": 3, "disagree": 0}, "on_each_pair's_order": {"agree": 2, "disagree": 0, "too_close_to_tell": 1}, "mean_difference": -0.178, "mean_absolute_difference_as_percent_of_the_mean_size": 19.2, "mean_absolute_difference_in_changes_between_members_as_percent_of_their_mean_size": 23.1}, "one-shot HSE06 against r²SCAN+rVV10": {"on_each_member's_sign": {"agree": 3, "disagree": 0}, "on_each_pair's_order": {"agree": 1, "disagree": 0, "too_close_to_tell": 2}, "mean_difference": -0.279, "mean_absolute_difference_as_percent_of_the_mean_size": 30.1, "mean_absolute_difference_in_changes_between_members_as_percent_of_their_mean_size": 120.5}}}, {"quantity": "the film's energy over the compound's usual crystal, against free H2O at 0 K, in meV per cation", "methods_and_checks": ["Single points, in VASP unless another code is named, on r²SCAN+rVV10 structures that the learned potential PET-MAD searched, at 0 K with static nuclei. One-shot HSE06 is HSE06's energy and levels on r²SCAN+rVV10's orbitals, without self-consistency. r²SCAN+rVV10's adsorption energies of water, with no vibrations, against 10 heats measured on oxides' powders: 39% off on average (our mark is 25%), and 10 are too large in size; the changes between them are 59% off (mark 50%), and 26 of 33 go the right way. This missed our marks. r²SCAN+rVV10's adsorption energies of water and ammonia, with no vibrations, against 6 from thermal desorption off single faces of TiO2 and MgO: 24% off on average (our mark is 25%), and 5 are too large in size; the changes between them are 40% off (mark 50%), and 6 of 6 go the right way. This met our marks. r²SCAN+rVV10's surface energies with water, against 7 measured on powders: 62% off on average (our mark is 25%), and 0 are too large in size; the changes between them are 92% off (mark 50%), and 13 of 17 go the right way. This missed our marks. A search with twice the effort, from another seed, found a lower form, by over 0.02 J/m², in 3 of 34 films with an ending or moved ions that keep their phase. The largest gain was 0.09 J/m², or 8% of their mean surface energy. The records give the forms so found, but a film with no such start may have missed as much."], "members": [{"member": "HfO2", "note": "A film that we count as having left this phase is 0.09 J/m² lower in r²SCAN+rVV10.", "r²SCAN+rVV10": 397.9, "r²SCAN": 355.8, "PBEsol": 324.7, "LDA": 334.8, "one-shot HSE06": 336.8}, {"member": "ZrO2", "note": "A film that we count as having left this phase is 0.04 J/m² lower in r²SCAN+rVV10.", "r²SCAN+rVV10": 335.6, "r²SCAN": 299.7, "PBEsol": 277.6, "LDA": 277.5, "one-shot HSE06": 294.5}, {"member": "Hf0.5Zr0.5O2", "note": "A film that we count as having left this phase is 0.05 J/m² lower in r²SCAN+rVV10. The bare film that its change counts from is only metastable, 0.30 J/m² over one that has left the phase, in r²SCAN+rVV10.", "r²SCAN+rVV10": 355.8, "r²SCAN": 318.6, "PBEsol": 294.2, "LDA": 292.8, "one-shot HSE06": 310.0}], "agreement": {"margin": 3.0, "all methods": {"on_each_member's_sign": {"agree": 3, "disagree": 0}, "on_each_pair's_order": {"agree": 3, "disagree": 0}}, "r²SCAN against r²SCAN+rVV10": {"on_each_member's_sign": {"agree": 3, "disagree": 0}, "on_each_pair's_order": {"agree": 3, "disagree": 0}, "mean_difference": -38.4, "mean_absolute_difference_as_percent_of_the_mean_size": 10.6, "mean_absolute_difference_in_changes_between_members_as_percent_of_their_mean_size": 10.0}, "PBEsol against r²SCAN+rVV10": {"on_each_member's_sign": {"agree": 3, "disagree": 0}, "on_each_pair's_order": {"agree": 3, "disagree": 0}, "mean_difference": -64.3, "mean_absolute_difference_as_percent_of_the_mean_size": 17.7, "mean_absolute_difference_in_changes_between_members_as_percent_of_their_mean_size": 24.4}, "LDA against r²SCAN+rVV10": {"on_each_member's_sign": {"agree": 3, "disagree": 0}, "on_each_pair's_order": {"agree": 3, "disagree": 0}, "mean_difference": -61.4, "mean_absolute_difference_as_percent_of_the_mean_size": 16.9, "mean_absolute_difference_in_changes_between_members_as_percent_of_their_mean_size": 8.0}, "one-shot HSE06 against r²SCAN+rVV10": {"on_each_member's_sign": {"agree": 3, "disagree": 0}, "on_each_pair's_order": {"agree": 3, "disagree": 0}, "mean_difference": -49.3, "mean_absolute_difference_as_percent_of_the_mean_size": 13.6, "mean_absolute_difference_in_changes_between_members_as_percent_of_their_mean_size": 32.1}}}, {"quantity": "the film's gap, in eV", "methods_and_checks": ["Single points, in VASP unless another code is named, on r²SCAN+rVV10 structures that the learned potential PET-MAD searched, at 0 K with static nuclei. One-shot HSE06 is HSE06's energy and levels on r²SCAN+rVV10's orbitals, without self-consistency. The crystals' ionisation energies in HSE06, one-shot or self-consistent, against 9 from photoemission on oxides and GaN: 7% off on average (our mark is 10%), and 3 are too large in size; the changes between them are 71% off (mark 50%), and 24 of 27 go the right way. This missed our marks. A search with twice the effort, from another seed, found a lower form, by over 0.02 J/m², in 3 of 34 films with an ending or moved ions that keep their phase. The largest gain was 0.09 J/m², or 8% of their mean surface energy. The records give the forms so found, but a film with no such start may have missed as much. With hydrogen on the faces, the levels depend on which of several nearly tied arrangements is lowest. In 33 of our first 94 watered films with several forms, those within 0.1 eV of each other differed by over 0.5 eV in the vacuum's step, and by up to 1.9 eV, or 30% of an ionisation energy. One-shot gaps are wider than self-consistent ones by 10% in TiO2, 32% in CeO2, and within 5% of them in our other compounds that had both."], "members": [{"member": "HfO2", "note": "A film that we count as having left this phase is 0.09 J/m² lower in r²SCAN+rVV10.", "r²SCAN+rVV10": 4.71, "one-shot HSE06": 5.86}, {"member": "ZrO2", "note": "A film that we count as having left this phase is 0.04 J/m² lower in r²SCAN+rVV10.", "r²SCAN+rVV10": 4.47, "one-shot HSE06": 5.72}, {"member": "Hf0.5Zr0.5O2", "note": "A film that we count as having left this phase is 0.05 J/m² lower in r²SCAN+rVV10. The bare film that its change counts from is only metastable, 0.30 J/m² over one that has left the phase, in r²SCAN+rVV10.", "r²SCAN+rVV10": 4.55, "one-shot HSE06": 5.82}], "agreement": {"margin": 0.05, "one-shot HSE06 against r²SCAN+rVV10": {"on_each_member's_sign": {"agree": 3, "disagree": 0}, "on_each_pair's_order": {"agree": 2, "disagree": 0, "too_close_to_tell": 1}, "mean_difference": 1.22, "mean_absolute_difference_as_percent_of_the_mean_size": 26.7, "mean_absolute_difference_in_changes_between_members_as_percent_of_their_mean_size": 50.0}}}, {"quantity": "the crystal's ionisation energy through the film's faces, as their mean, in eV", "methods_and_checks": ["Single points, in VASP unless another code is named, on r²SCAN+rVV10 structures that the learned potential PET-MAD searched, at 0 K with static nuclei. One-shot HSE06 is HSE06's energy and levels on r²SCAN+rVV10's orbitals, without self-consistency. The crystals' ionisation energies in HSE06, one-shot or self-consistent, against 9 from photoemission on oxides and GaN: 7% off on average (our mark is 10%), and 3 are too large in size; the changes between them are 71% off (mark 50%), and 24 of 27 go the right way. This missed our marks. A search with twice the effort, from another seed, found a lower form, by over 0.02 J/m², in 3 of 34 films with an ending or moved ions that keep their phase. The largest gain was 0.09 J/m², or 8% of their mean surface energy. The records give the forms so found, but a film with no such start may have missed as much. With hydrogen on the faces, the levels depend on which of several nearly tied arrangements is lowest. In 33 of our first 94 watered films with several forms, those within 0.1 eV of each other differed by over 0.5 eV in the vacuum's step, and by up to 1.9 eV, or 30% of an ionisation energy. One-shot gaps are wider than self-consistent ones by 10% in TiO2, 32% in CeO2, and within 5% of them in our other compounds that had both."], "members": [{"member": "HfO2", "note": "A film that we count as having left this phase is 0.09 J/m² lower in r²SCAN+rVV10.", "r²SCAN+rVV10": 7.33, "one-shot HSE06": 8.04}, {"member": "ZrO2", "note": "A film that we count as having left this phase is 0.04 J/m² lower in r²SCAN+rVV10.", "r²SCAN+rVV10": 6.76, "one-shot HSE06": 7.47}, {"member": "Hf0.5Zr0.5O2", "note": "A film that we count as having left this phase is 0.05 J/m² lower in r²SCAN+rVV10. The bare film that its change counts from is only metastable, 0.30 J/m² over one that has left the phase, in r²SCAN+rVV10.", "r²SCAN+rVV10": 6.79, "one-shot HSE06": 7.49}], "agreement": {"margin": 0.05, "one-shot HSE06 against r²SCAN+rVV10": {"on_each_member's_sign": {"agree": 3, "disagree": 0}, "on_each_pair's_order": {"agree": 2, "disagree": 0, "too_close_to_tell": 1}, "mean_difference": 0.707, "mean_absolute_difference_as_percent_of_the_mean_size": 10.2, "mean_absolute_difference_in_changes_between_members_as_percent_of_their_mean_size": 1.8}}}, {"quantity": "the mean surface stress, in N/m", "methods_and_checks": ["Single points, in VASP unless another code is named, on r²SCAN+rVV10 structures that the learned potential PET-MAD searched, at 0 K with static nuclei. One-shot HSE06 is HSE06's energy and levels on r²SCAN+rVV10's orbitals, without self-consistency. It hasn't been checked against measurements. A search with twice the effort, from another seed, found a lower form, by over 0.02 J/m², in 3 of 34 films with an ending or moved ions that keep their phase. The largest gain was 0.09 J/m², or 8% of their mean surface energy. The records give the forms so found, but a film with no such start may have missed as much."], "members": [{"member": "HfO2", "note": "A film that we count as having left this phase is 0.09 J/m² lower in r²SCAN+rVV10.", "r²SCAN+rVV10": 0.84}, {"member": "ZrO2", "note": "A film that we count as having left this phase is 0.04 J/m² lower in r²SCAN+rVV10.", "r²SCAN+rVV10": 0.18}, {"member": "Hf0.5Zr0.5O2", "note": "A film that we count as having left this phase is 0.05 J/m² lower in r²SCAN+rVV10. The bare film that its change counts from is only metastable, 0.30 J/m² over one that has left the phase, in r²SCAN+rVV10.", "r²SCAN+rVV10": 0.15}]}]}